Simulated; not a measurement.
{"formula": "YHf2Sn", "space_group": "Cmcm", "property": "surface energy and work function", "of": {"face": "(1 1 0)", "terminations": ["Hf, with Hf at 0.44 Å and Y at 1.03 Å beneath it as cut", "Y, with Sn at 0.65 Å beneath it as cut"]}, "method": {"name": "r²SCAN on a slab", "program": "dft", "known_error": "In our r²SCAN tests on four faces of Fe and Ni, work functions were 0.25 to 1.0 eV too low, and Fe's mean surface energy matched measurement; other magnets' are untested."}, "notes": ["The slab was started in the crystal's magnetic order, and no other was tried at the face.", "The surface stress is rough: in our test on one face of a metal, it went from 0.8 to 1.9 N/m with the mesh and the thickness.", "The cut breaks 12.7 Hf–Hf (3.06 to 3.09 Å), 8.5 Y–Hf (3.64 to 3.66 Å), 8.5 Y–Sn (3.16 Å), 4.2 Hf–Sn (3.14 Å) and 4.2 Y–Y (4.01 Å) bonds per nm², for the two new faces together.", "The slab's two sides differ, so its energy and stress are their means, and any pair of numbers is in the order of the terminations.", "The slab is bare and stoichiometric. A learned potential (PET-OMat) chose its cut and starting positions, from which r²SCAN relaxed it, with its middle held. A reconstruction may have been missed, and no other thickness was tried.", "The values leave out spin–orbit coupling."], "caution": "The crystal's structure or ground state is in some doubt; see the notes after the results.", "values": {"mean_surface_energy_J_per_m2": 1.78, "work_function_eV": [3.48, 3.14], "mean_tensile_surface_stress_averaged_over_directions_N_per_m": 1.1, "outer_atoms_move_out_from_slab_middle_A": [{"Hf": -0.15}, {"Y": -0.38}]}, "structure": {"cell": {"a": 4.369, "b": 21.06, "c": 4.383}, "sites": [["Y", "4c", 0, 0.1894, 0.25], ["Hf", "4c", 0, 0.5501, 0.25], ["Hf", "4c", 0, 0.9484, 0.25], ["Sn", "4c", 0, 0.3414, 0.25]], "relaxed_in": "r²SCAN", "starting_structure": "a guess, made by putting other elements into another crystal's structure, and relaxing or resizing it with learned potentials", "slab": {"atoms": 24, "thickness_A": 12.8, "surface_cell": {"a": 4.38, "b": 10.75, "gamma": 90.0}}}, "ground_state": {"method": "r²SCAN", "program": "dft", "energy_above_hull_meV_per_atom": 0, "magnetic_order": "ferromagnetic", "kind_of_order_is_decided_in_this_method": false}, "notes_on_the_results": {"notes": ["Another cut of this face gives 1.78 J/m², as the mean of its two sides.", "The remaining notes are on the crystal's structure and ground state.", "The magnetic order is undecided, since the lowest states are too close to rank with confidence. DFT often gives a metal weak moments that the real one lacks, so this one's may not be real."]}, "run_times": {"this_property": ["The learned potential PET-OMat, first guess at the structure, which DFT may not use (8 atoms): 11 s on 4 vCPUs (AMD EPYC).", "The learned potential PET-OMat, screening and relaxations of candidate slabs, 3 runs (at most 96 atoms): from 18 s (1 face) to 84 s (14 faces) on 16 vCPUs, summing to 2.4 min.", "r²SCAN relaxation in a fixed cell, 5 runs (spin-polarised, cell with vacuum): from 20 s (8 atoms, 81 k-points, 4 steps) to 4.4 min (24 atoms, 36 k-points, 6 steps) on 16 vCPUs, summing to 10 min.", "r²SCAN single point (8 atoms, 169 k-points, cell with vacuum): 20 s on 4 vCPUs (AMD EPYC).", "r²SCAN single point, 7 runs: from 17 s (8 atoms, 1,183 k-points) to 8.4 min (24 atoms, 78 k-points, spin-polarised, cell with vacuum) on 16 vCPUs, summing to 25 min.", "Together these used 9.9 vCPU-hours.", "These runs were for 4 cuts of its faces together."]}}